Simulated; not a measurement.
{"material": "amorphous SiO₂/largely crystalline HfO₂ with an oxide layer of 50% Ba and 50% Ca", "family": "dipole layers between amorphous silica and largely crystalline hafnia", "design": {"dopant": "Ca", "codopant": "Ba", "share": 50}, "added_cations_1e14_per_cm2": {"Ba": 3.63, "Ca": 3.63}, "method": "Learned potentials made this structure. NEP89 quenched the two films, and PET-MAD relaxed them, and then, with every mass set to 25 u, melted the middle of the stack at 5000 K, held it at 3200 K for 4.5 ps, cooled it to 1400 K in 9 ps and then to 100 K, and relaxed it. r²SCAN at 500 eV (PAW, Γ point, dipole correction) then relaxed it for up to 12 steps, towards 0.12 eV/Å. Atoms tagged 0 stayed where the potentials put them, and those tagged 2 moved as one body. The undoped stacks' and crystalline oxides' values were calculated beforehand in the DFT code, with the same PAW files. A threshold shift is the vacuum step of a blank, which is the same stack with a layer of HfO₂, less this stack's.", "check_against_measurements": "This method missed its check: for six elements, differences between mean shifts were 0.32 V off, where 0.25 was allowed and predicting no change gives 0.44. That supports a large change's direction, and not its size. The other quantities are unchecked. No measured shift was compared for Ba. No measured shift was compared for Ca.", "limits": "There is no silicon channel, gate metal or fixed charge, and the layer was put at the interface by hand. The potentials have no explicit long-range electrostatics. PET-MAD's energies favour large dipoles more than r²SCAN's do, so it probably exaggerates differences between layers. The slab's free faces can set its gap. The melt's height is fixed by an assumed volume for each oxide, which the added thickness mostly repeats.", "note": "This is one small glass. Its step scatters from glass to glass by 0.6 to 1.2 V, depending on the layer, so only the mean of many is a prediction. A state's shares are as the DFT code divides it among the atoms, and another division would give other shares.", "zero_of_the_shifts": "The blank only adds HfO₂ to HfO₂, which should shift nothing, yet its vacuum step lies 0.26 ± 0.05 V from that of the stack with no layer, for an unknown cause. So the zero of these shifts is unsure by about that much, and those from the blank were mostly more negative than the measured ones.", "threshold_shift_of_all_cells_V": {"mean": -1.093, "standard_error": 0.077, "cells": 128, "mean_from_the_stack_with_no_layer": -0.828}, "r2SCAN": {"vacuum_step_hafnia_less_silica_eV": 0.301, "slab_gap_eV": 3.834, "highest_filled_state_shares": {"Si": 0.0, "O": 0.94, "Hf": 0.05, "Ba": 0.01, "Ca": 0.0}, "lowest_empty_state_shares": {"Si": 0.2, "O": 0.69, "Hf": 0.01, "Ba": 0.05, "Ca": 0.05}, "threshold_shift_V": -1.902, "largest_force_left_eV_per_angstrom": 0.089, "dopants": {"Ba": {"effective_coordination_number": 5.22, "oxygen_bond_angstrom": 2.667, "share_of_its_oxygens_on_Si": 0.48, "share_of_its_oxygens_on_Hf": 0.67}, "Ca": {"effective_coordination_number": 4.7, "oxygen_bond_angstrom": 2.347, "share_of_its_oxygens_on_Si": 0.65, "share_of_its_oxygens_on_Hf": 0.41}}, "Si_O_Si_bridges": 41, "oxygens_on_one_Si": 14, "O_O_bonds": 0}, "structure_from_the_learned_potentials": {"cell_angstrom": [10.5, 10.5, 29.0], "elements": "Si Si Si Si O Si O O O O O O O O Si O Si O O O O Si Si O Si O Si Si O Si O Si O O Si O O Si Si O Si O O O Si O Si O O O O O O O O Si O O O Si O O O O O O Si O O O Si O O O O Hf Hf Hf O O Hf O Hf O Hf O O Hf O O Hf Hf O O Hf Hf O O Hf Hf O O O O Hf O O Hf O Hf O O Hf O O O O O O O Hf O O O O Hf Hf O O O O O Hf Hf O O O O O O O O Hf Hf O O Ba O Ca O Ba O Ba O Ca Ba Ca Ca O O", "tags": "1011010101001010100110011001000000101001000111001101111100101101010111101222222221111221111221211111112211122121212122121112112122111222121222221111111111111111", "positions_angstrom": [[5.522, 3.614, 12.043], [0.029, 0.477, 6.166], [9.176, 3.892, 17.051], [1.394, 1.009, 9.822], [0.359, 4.674, 5.526], [9.938, 3.343, 10.559], [9.82, 3.483, 7.548], [6.997, 0.485, 11.85], [0.684, 6.24, 7.736], [7.159, 8.444, 11.162], [0.181, 1.954, 5.514], [3.672, 9.9, 7.818], [0.156, 7.266, 10.021], [10.15, 7.222, 5.537], [4.53, 3.917, 9.46], [7.643, 7.976, 5.615], [10.334, 5.979, 9.161], [6.54, 6.491, 7.413], [8.519, 3.264, 5.246], [5.96, 10.295, 9.521], [2.77, 6.558, 11.011], [5.299, 6.483, 8.425], [2.772, 0.63, 7.216], [9.132, 5.5, 17.601], [7.181, 9.977, 10.585], [7.267, 3.893, 7.468], [9.726, 9.904, 8.686], [2.87, 5.02, 11.506], [4.418, 3.445, 7.917], [9.18, 8.419, 6.042], [9.658, 9.838, 5.366], [4.358, 3.107, 6.347], [4.987, 6.878, 5.335], [2.139, 1.494, 8.444], [8.46, 4.771, 12.701], [1.559, 10.446, 6.374], [1.998, 8.998, 12.958], [0.732, 6.16, 6.106], [6.57, 6.749, 5.825], [5.131, 7.966, 8.975], [3.713, 6.039, 5.997], [9.44, 8.628, 7.661], [3.912, 6.239, 7.601], [6.951, 4.199, 12.497], [4.588, 9.493, 9.191], [0.286, 4.605, 9.965], [8.556, 4.02, 8.423], [9.779, 0.637, 7.61], [5.221, 2.308, 12.934], [9.017, 4.979, 14.168], [2.232, 6.563, 5.604], [0.171, 1.963, 10.263], [5.357, 5.35, 9.534], [9.294, 8.408, 12.859], [8.487, 3.227, 9.804], [7.996, 7.606, 12.381], [7.074, 5.351, 5.175], [8.817, 5.601, 8.746], [8.585, 6.14, 11.796], [9.993, 3.36, 5.937], [6.87, 7.287, 13.47], [2.355, 1.04, 11.075], [3.708, 4.437, 5.649], [0.708, 10.004, 9.431], [3.584, 1.677, 6.258], [1.706, 4.814, 12.582], [7.146, 3.866, 5.843], [5.442, 3.062, 10.492], [3.562, 9.323, 10.376], [8.573, 10.15, 9.774], [5.973, 0.854, 13.102], [5.812, 2.971, 5.613], [2.574, 2.878, 17.88], [0.772, 6.453, 23.772], [7.775, 6.453, 23.765], [4.275, 10.334, 22.295], [6.024, 2.498, 23.395], [7.774, 10.336, 22.296], [6.024, 3.969, 22.002], [9.527, 6.498, 21.81], [9.524, 2.498, 23.402], [5.611, 5.71, 17.878], [8.089, 9.451, 18.304], [7.761, 2.477, 19.97], [2.686, 0.269, 12.851], [6.026, 6.497, 21.81], [9.525, 3.969, 22.011], [4.306, 4.165, 18.086], [9.524, 0.42, 18.174], [4.252, 5.182, 20.151], [0.82, 9.64, 18.253], [7.775, 5.084, 22.292], [7.77, 3.646, 23.822], [0.663, 5.593, 19.879], [0.775, 5.086, 22.298], [5.965, 6.443, 19.7], [1.023, 2.714, 19.912], [7.409, 7.682, 19.089], [1.065, 4.062, 18.389], [2.77, 1.502, 19.686], [0.214, 3.798, 16.385], [4.624, 2.615, 19.351], [2.521, 1.249, 21.813], [2.523, 9.222, 22.011], [9.603, 1.671, 19.77], [0.787, 0.149, 20.158], [6.525, 0.598, 17.863], [0.772, 10.336, 22.298], [6.026, 1.246, 21.812], [2.725, 6.702, 19.679], [2.521, 6.5, 21.814], [7.915, 3.221, 16.372], [4.274, 5.085, 22.294], [9.631, 3.267, 18.489], [4.276, 6.451, 23.768], [2.05, 8.095, 18.513], [9.523, 9.22, 22.006], [4.275, 3.644, 23.821], [4.343, 0.204, 20.202], [6.025, 9.218, 22.006], [6.205, 1.36, 19.771], [7.699, 10.382, 20.18], [7.735, 5.369, 20.199], [0.774, 1.204, 23.773], [2.641, 5.415, 18.081], [9.243, 6.449, 19.443], [2.524, 2.498, 23.398], [1.648, 1.496, 13.995], [7.773, 8.895, 23.823], [0.771, 8.896, 23.823], [2.535, 0.298, 18.184], [4.438, 7.738, 19.688], [6.1, 1.736, 16.19], [2.523, 7.748, 23.399], [4.275, 8.893, 23.822], [0.774, 3.646, 23.825], [4.704, 10.34, 13.091], [7.774, 1.203, 23.772], [7.759, 8.884, 16.478], [4.274, 1.202, 23.767], [2.524, 3.971, 22.009], [9.524, 1.249, 21.816], [6.025, 7.747, 23.395], [9.523, 7.747, 23.396], [0.86, 9.978, 16.334], [4.476, 0.723, 15.932], [7.25, 6.296, 15.826], [9.795, 8.288, 18.761], [0.52, 3.614, 14.033], [6.885, 0.98, 14.431], [9.38, 10.096, 14.8], [9.536, 3.607, 12.109], [4.588, 7.786, 12.357], [3.062, 4.093, 10.136], [0.676, 7.238, 12.246], [4.408, 9.222, 17.59], [2.167, 7.883, 9.264], [2.327, 1.304, 16.165], [5.073, 3.4, 16.444], [4.372, 4.768, 12.254]]}, "structure_after_r2SCAN": {"cell_angstrom": [10.5, 10.5, 29.0], "elements": "Si Si Si Si O Si O O O O O O O O Si O Si O O O O Si Si O Si O Si Si O Si O Si O O Si O O Si Si O Si O O O Si O Si O O O O O O O O Si O O O Si O O O O O O Si O O O Si O O O O Hf Hf Hf O O Hf O Hf O Hf O O Hf O O Hf Hf O O Hf Hf O O Hf Hf O O O O Hf O O Hf O Hf O O Hf O O O O O O O Hf O O O O Hf Hf O O O O O Hf Hf O O O O O O O O Hf Hf O O Ba O Ca O Ba O Ba O Ca Ba Ca Ca O O", "tags": "1011010101001010100110011001000000101001000111001101111100101101010111101222222221111221111221211111112211122121212122121112112122111222121222221111111111111111", "positions_angstrom": [[5.6, 3.489, 12.046], [0.029, 0.477, 6.166], [9.316, 3.234, 17.052], [1.373, 0.987, 9.797], [0.359, 4.674, 5.526], [9.934, 3.29, 10.532], [9.82, 3.483, 7.548], [7.051, 0.401, 11.793], [0.684, 6.24, 7.736], [7.221, 8.32, 11.196], [0.181, 1.954, 5.514], [3.672, 9.9, 7.818], [0.184, 7.204, 10.066], [10.15, 7.222, 5.537], [4.57, 3.884, 9.468], [7.643, 7.976, 5.615], [10.343, 5.951, 9.168], [6.54, 6.491, 7.413], [8.519, 3.264, 5.246], [6.006, 10.184, 9.507], [2.811, 6.428, 11.091], [5.299, 6.483, 8.425], [2.772, 0.63, 7.216], [9.241, 4.81, 17.648], [7.213, 9.846, 10.586], [7.267, 3.893, 7.468], [9.726, 9.904, 8.686], [2.917, 4.879, 11.552], [4.418, 3.445, 7.917], [9.18, 8.419, 6.042], [9.658, 9.838, 5.366], [4.358, 3.107, 6.347], [4.987, 6.878, 5.335], [2.139, 1.494, 8.444], [8.54, 4.624, 12.738], [1.559, 10.446, 6.374], [2.077, 8.774, 12.851], [0.732, 6.16, 6.106], [6.57, 6.749, 5.825], [5.043, 7.925, 9.036], [3.713, 6.039, 5.997], [9.44, 8.628, 7.661], [3.912, 6.239, 7.601], [7.021, 4.1, 12.489], [4.577, 9.485, 9.208], [0.282, 4.557, 9.945], [8.556, 4.02, 8.423], [9.779, 0.637, 7.61], [5.343, 2.168, 12.928], [9.109, 4.743, 14.211], [2.232, 6.563, 5.604], [0.104, 1.901, 10.16], [5.374, 5.33, 9.519], [9.348, 8.29, 12.904], [8.47, 3.228, 9.8], [8.06, 7.474, 12.438], [7.074, 5.351, 5.175], [8.817, 5.601, 8.746], [8.702, 6.014, 11.863], [9.993, 3.36, 5.937], [6.937, 7.088, 13.503], [2.282, 1.046, 11.078], [3.708, 4.437, 5.649], [0.722, 9.976, 9.397], [3.584, 1.677, 6.258], [1.751, 4.614, 12.606], [7.146, 3.866, 5.843], [5.501, 3.012, 10.469], [3.56, 9.372, 10.413], [8.596, 10.08, 9.785], [6.036, 0.688, 13.055], [5.812, 2.971, 5.613], [2.716, 2.188, 17.91], [0.948, 5.729, 23.781], [7.952, 5.729, 23.774], [4.452, 9.61, 22.304], [6.201, 1.775, 23.404], [7.951, 9.612, 22.305], [6.201, 3.245, 22.012], [9.703, 5.774, 21.819], [9.7, 1.774, 23.411], [5.775, 4.99, 17.874], [8.264, 8.803, 18.321], [7.953, 1.798, 19.995], [2.748, 0.046, 12.715], [6.202, 5.773, 21.818], [9.702, 3.246, 22.02], [4.445, 3.474, 18.124], [9.723, -0.26, 18.163], [4.428, 4.467, 20.146], [0.998, 8.954, 18.237], [7.952, 4.36, 22.301], [7.947, 2.922, 23.832], [0.818, 4.896, 19.874], [0.951, 4.362, 22.307], [6.145, 5.73, 19.695], [1.17, 2.04, 19.942], [7.521, 6.982, 18.936], [1.211, 3.375, 18.401], [2.925, 0.8, 19.708], [0.341, 3.235, 16.357], [4.788, 1.916, 19.376], [2.698, 0.526, 21.822], [2.7, 8.498, 22.02], [9.787, 0.978, 19.785], [0.97, -0.551, 20.152], [6.699, -0.072, 17.902], [0.949, 9.612, 22.307], [6.203, 0.522, 21.821], [2.891, 5.995, 19.701], [2.697, 5.776, 21.823], [8.101, 2.504, 16.344], [4.451, 4.361, 22.303], [9.814, 2.514, 18.428], [4.453, 5.727, 23.777], [2.214, 7.408, 18.56], [9.7, 8.497, 22.015], [4.452, 2.92, 23.83], [4.51, -0.499, 20.193], [6.202, 8.494, 22.014], [6.385, 0.7, 19.801], [7.879, 9.689, 20.187], [7.912, 4.712, 20.21], [0.95, 0.48, 23.782], [2.8, 4.728, 18.087], [9.422, 5.781, 19.471], [2.701, 1.774, 23.407], [1.79, 1.154, 14.019], [7.95, 8.171, 23.832], [0.948, 8.172, 23.832], [2.695, -0.377, 18.182], [4.603, 7.011, 19.742], [6.232, 1.059, 16.232], [2.7, 7.025, 23.408], [4.452, 8.169, 23.831], [0.951, 2.922, 23.834], [4.759, 10.192, 12.971], [7.951, 0.48, 23.781], [8.015, 8.399, 16.433], [4.45, 0.478, 23.776], [2.701, 3.247, 22.018], [9.7, 0.525, 21.825], [6.201, 7.023, 23.404], [9.7, 7.024, 23.405], [1.071, 9.298, 16.308], [4.679, -0.046, 15.938], [7.452, 5.924, 15.935], [9.949, 7.613, 18.778], [0.641, 3.283, 14.052], [6.951, 0.62, 14.369], [9.555, 9.867, 14.955], [9.589, 3.469, 12.097], [4.686, 7.614, 12.413], [3.105, 4.008, 10.15], [0.693, 7.038, 12.328], [4.591, 8.562, 17.738], [2.201, 7.829, 9.421], [2.563, 0.636, 16.154], [5.162, 2.658, 16.479], [4.426, 4.617, 12.284]]}, "run_times": ["melt and quench of 2 cells with the learned potential PET-MAD, 64 runs (160 atoms): 1,966 to 6,242 s each on 4 vCPUs (AMD EPYC, Intel Xeon).", "r²SCAN relaxation, 128 runs (160 atoms): 118 to 1,112 s each on 16 vCPUs (AMD EPYC, Intel Xeon).", "HSE06 single point, 4 runs (160 atoms): 519 to 1,405 s each on 16 vCPUs (AMD EPYC, Intel Xeon)."]}